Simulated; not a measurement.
{"formula": "KFe2S3", "space_group": "Cmcm", "property": "lattice thermal conductivity", "of": {"temperature_K": 600}, "method": {"name": "the phonons' Boltzmann equation with three-phonon, four-phonon and isotope scattering but none by spins, and wave-like tunnelling between branches, on forces from r²SCAN", "program": "The DFT code, phono3py 4.13 and FourPhonon 1.3, with our own scripts for the force constants", "known_error": "In our tests near 300 K, some in PBEsol, crystals that were too anharmonic for this method or had imaginary modes came out at 0.3 to 4 times the measured value."}, "notes": ["An element's sites are numbered in the order in which the structure lists them.", "Wavevectors q are in the reciprocal axes of the conventional cell. After ≡ comes the shortest equivalent one.", "The remaining notes are on the crystal's structure and ground state.", "r²SCAN can choose the wrong magnetic order, or give one to a crystal that really has none."], "caution": "Some of these results are doubtful; see the notes after them.", "values": {"conductivity_W_per_m_K": null}, "structure": {"cell": {"a": 9.016, "b": 11.21, "c": 5.464}, "sites": [["K", "4c", 0, 0.1709, 0.25], ["Fe", "8e", 0.352, 0, 0], ["S", "4c", 0, 0.6157, 0.25], ["S", "8g", 0.2199, 0.8877, 0.25]], "relaxed_in": "r²SCAN", "starting_structure": "a measured one from the Crystallography Open Database"}, "ground_state": {"method": "r²SCAN", "program": "dft", "energy_above_hull_meV_per_atom": 0, "magnetic_order": "antiferromagnetic"}, "notes_on_the_results": {"notes": ["The conductivity isn't settled, since at 600 K the calculated widths of its phonons are on average 14.4% of their frequencies, and we trust this perturbation theory only up to 8%. Without four-phonon scattering, whose calculated rates are unsure once they are so high, the mean width would be 4.4%. The fitted force constants give no imaginary phonon.", "The solution itself came to 0.56 W/(m K), as a mean over directions. That and the figures below may be far off, and count as no values. In our tests, crystals that were too anharmonic mostly came out at 0.4 to 0.9 times their measured conductivities, but CuI at 4 times. The force constants were fitted to the forces in 58 randomly displaced supercells, with Born charges found by perturbation theory with PBEsol+U, on the crystal as relaxed in that, with a U of 3.5 eV on Fe.", "By direction, the solution came to 0.29 W/(m K) along a, 0.19 along b and 1.19 along c.", "The forces are those of the antiferromagnetic state that was calculated, at 0 K. Its spins then have less symmetry than the crystal, so the fit averages the force constants over their domains, and misses the harmonic forces by 0.4%. Heat that the spins carry is left out, and so is their scattering of phonons. That scattering would lower the lattice's part, above all where the spins are disordered. In our test at 300 K, MnF₂, MnO and MnTe, and NiO and Fe₂O₃ with a U, came out at 0.7 to 1.4 times their measured conductivities, but Cr₂O₃ at 3.4 times.", "The heat capacity is 1.75 MJ/(m³ K). In displacements as large as classical thermal motion's, the cubic forces are 29% of the harmonic ones. The strongest bonds set that figure, which says little of a loosely held atom. Over all the modes, most of which carry little heat, the phonons' widths are on average 14.4% of their frequencies, and would be 4.4% without four-phonon scattering. Four-phonon collisions make 43% of the scattering of those that carry the heat.", "Half of the heat is carried by phonons below 90 cm⁻¹, and nine tenths below 207, in a spectrum that reaches 417 and whose widest gap runs from 218 to 290. Half is carried by free paths of over 2.2 nm, in modes that hold 3.0% of the heat capacity. Half is carried by phonons that are faster than 2.3 km/s, and half by those that live longer than 0.88 ps. These medians follow whichever modes still carry the heat, so more scattering can raise them. Those figures are of the mean over directions. In the worst one, half of the heat is carried by modes that hold 0.16% of the heat capacity, and the carriers' velocities have a median component that way of 1.3 km/s, and their lifetimes a median of 2.8 ps. In the best, those are 2.9%, 2.3 km/s and 0.78 ps.", "By frequency, in steps of 50 cm⁻¹ from zero, the shares of the heat are 38, 16, 17, 17, 3, 1 and 5%, with 3% above 350. By branch, counted from the lowest at each wavevector, the first 6 carry 10, 22, 11, 5, 0 and 0%, and the other 30 together 51%.", "These are the 8 modes with the largest shares of the heat on this mesh of 770 wavevectors, each with its number of equivalent wavevectors, its frequency, speed and lifetime, and their joint share: branch 3 at q = (0, 0, 1/11), ×2, 28 cm⁻¹, 5.0 km/s, 3.7 ps, 1.7%; branch 3 at q = (1/7, 0, 0), ×2, 18 cm⁻¹, 3.3 km/s, 8.6 ps, 1.6%; branch 2 at q = (0, 1/5, 1/11), ×4, 17 cm⁻¹, 2.2 km/s, 6.8 ps, 1.1%; branch 2 at q = (1/7, 1/5, 1/11), ×8, 23 cm⁻¹, 2.2 km/s, 3.9 ps, 1.1%; branch 2 at q = (1/7, 1/5, 0), ×4, 13 cm⁻¹, 1.6 km/s, 12 ps, 1.0%; branch 2 at q = (1/7, 0, 1/11), ×4, 19 cm⁻¹, 2.4 km/s, 5.3 ps, 1.0%; branch 3 at q = (1/7, 0, 1/11), ×4, 31 cm⁻¹, 4.6 km/s, 1.4 ps, 0.9%; branch 3 at q = (1/7, 1/5, 1/11), ×8, 33 cm⁻¹, 4.1 km/s, 0.86 ps, 0.8%. The modes nearest Γ also stand for the longer waves that the mesh misses, so their shares, and those of the lowest frequencies, depend on the mesh. The four-phonon rates are sampled at random, so the lifetime and share of a mode that is scattered mostly that way can be far off.", "It would be 86% higher without four-phonon scattering, the same with one isotope of each element, and the same by relaxation times, which treat every collision as resisting the flow. Tunnelling between modes gives 31% of it, or 0.17 W/(m K), which is left out of the shares of the heat above. Our own correction for the longest sound waves, which phono3py's mesh samples poorly, gives 4% of the conductivity. In grains of 100 nm, whose walls scatter every phonon, it is 0.54 W/(m K), or 96% as much. That includes 0.17 W/(m K) of tunnelling, which was calculated again with the walls' scattering added to the modes' widths. Of the heat in those grains, tunnelling aside, half is carried below 92 cm⁻¹ and nine tenths below 207, and the lowest three branches carry 42%. With tunnelling, the conductivity within such a grain is 0.28 W/(m K) along a, 0.18 along b and 1.17 along c. Tunnelling isn't calculated again for the mean values without four-phonon scattering and with one isotope of each element, but is held at 0.17 W/(m K).", "By the fitted force constants, the lowest optical mode at Γ is 32 cm⁻¹, with 71% of its kinetic energy on S (64% on S2) and 26% on Fe; and the lowest mode of the waves that double the cell, at the zone-boundary point q = (1, 0, 0) ≡ (0, 1, 0), is 26 cm⁻¹, moving the atoms mostly along c, with 50% of its kinetic energy on Fe, 40% on S (25% on S2 and 15% on S1) and 10% on K. Under 40 cm⁻¹ the fit can be off by tens of cm⁻¹, and can hide a weak instability. A mode can be low because its atoms are heavy, so these shares needn't show which atom is held most loosely.", "At 600 K its phonons are strongly damped. Heat then also shifts their frequencies, which is left out, and can change the value by a third or more.", "A separate calculation of its harmonic spectrum, by frozen waves, found no imaginary mode at its own wavevectors.", "The remaining notes are on the crystal's structure and ground state.", "Without a U, the gap in r²SCAN of a compound with moments on an open d shell can be several times too narrow."]}, "run_times": {"this_property": ["Drawing of randomly displaced supercells: 2 s on 4 vCPUs (AMD EPYC).", "r²SCAN single point, 62 runs (spin-polarised): from 21 s (72 atoms, 3 k-points) to 2.2 min (120 atoms, 8 k-points) on 16 vCPUs, summing to 59 min.", "PBEsol+U single point (24 atoms, 24 k-points, spin-polarised): 31 s on 4 vCPUs (AMD EPYC).", "PBEsol+U single point (24 atoms, 80 k-points, spin-polarised): 14 s on 16 vCPUs (AMD EPYC).", "PBEsol+U relaxation (24 atoms, 24 k-points, spin-polarised, 6 steps): 15 s on 16 vCPUs (AMD EPYC).", "PBEsol+U single point with band energies, 3 runs (24 atoms, 80 k-points, spin-polarised): from 16 s (bands at 8 k-points) to 42 s (bands at 56 k-points) on 16 vCPUs (AMD EPYC), summing to 78 s.", "PBEsol+U DFPT permittivity and Born charges with their ground state (24 atoms, 48 k-points, further k-points of its own for the field's response, spin-polarised): 2.0 min on 16 vCPUs (AMD EPYC).", "phono3py and FourPhonon, phonon Boltzmann transport with three-phonon scattering and randomly sampled four-phonon processes, after a fit of force constants to given forces (12 atoms, 770 three-phonon q-points): 3.6 min on 16 vCPUs (AMD EPYC).", "Together these used 18 vCPU-hours."]}}